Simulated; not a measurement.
{"material": "Ti(0001) on YPO₄(100) (zircon structure)", "family": "metal films on ceramics with which they would react", "design": {"metal": "Ti(0001)", "substrate": "YPO4(100)"}, "interface": "Ti(0001) on YPO₄(100) (zircon structure)", "metal_structure": "hcp", "model": "A clean film on a clean face, at 0 K. It is strained to a common cell with at least six of its atoms to a layer, and never to a smaller one or a multiple of that, even where the two lattices match, so it usually meets the face at many different sites. The work of adhesion is the work to part them, or twice the metal's surface energy if that is less. The contact angle follows from it by the Young–Dupré equation.", "method": "r²SCAN+rVV10 with PAW at 450 eV, in the DFT code. The learned potential PET-MAD searched for the face's reconstruction and the film's placing, and DFT relaxed the lowest that it found, with the ceramic's lower half held and the film's outer layers rigid. There is no dipole correction. Each material's crystal and surface energy, and an insulator's band edges, were calculated once beforehand, and aren't among this design's timed runs.", "check_against_measurements": {"summary": "This method failed its check. On 45 pairs that would react, changes in the work of adhesion were 1.3 J/m² from those of liquid drops, mostly read at second hand, where 0.45 was allowed and predicting none gives 0.94. Under half of the large changes had the right sign. The drops' works were divided by 0.78, for temperature. A real drop lies on the products of its reaction, while this film lies on the unreacted crystal. The angle was not scored, and the height and any barrier are unchecked.", "properties": {}}, "work_of_adhesion_J_per_m2": 1.5, "work_to_part_J_per_m2": 1.5, "work_to_part_before_sides_relax_J_per_m2": 2.02, "work_to_part_by_PET_MAD_J_per_m2": 1.41, "given_back_as_sides_relax_J_per_m2": {"film": 0.12, "ceramic": 0.41}, "contact_angle_degrees": 112, "metal_surface_energy_J_per_m2": 2.4, "ceramic_surface_energy_mean_of_both_faces_J_per_m2": 0.93, "first_layer_above_highest_ceramic_atom_angstrom": 1.79, "first_layer_to_nearest_ceramic_atom": {"Ti–O": {"least_angstrom": 1.96, "mean_angstrom": 2.75, "film_atoms": 16, "film_atoms_near_the_least": 4, "near_means_within_angstrom": 0.35}, "Ti–P": {"least_angstrom": 3.29, "mean_angstrom": 3.71, "film_atoms": 16, "film_atoms_near_the_least": 8, "near_means_within_angstrom": 0.35}, "Ti–Y": {"least_angstrom": 3.32, "mean_angstrom": 3.58, "film_atoms": 16, "film_atoms_near_the_least": 8, "near_means_within_angstrom": 0.35}}, "in_the_top_angstrom_of_a_cell_of_the_bare_face": "2 O", "area_angstrom2": 124.2, "film_principal_strains": [0.0278, 0.0169], "angle_as_laid_between_film_shortest_in_plane_bond_and_face_shortest_repeat_degrees": 0.0, "k_mesh": [4, 2, 1], "electron_barrier_with_HSE06_edges_eV": 2.94, "ceramic_HSE06_gap_on_its_mesh_eV": 7.91, "barrier_range_over_the_middle_atoms_eV": 0.44, "barrier_definition": "The bulk's HSE06 conduction edge, lined up on the electrostatic potential at the slab's middle atoms, less the slab's r²SCAN+rVV10 Fermi level. The range is the span of those atoms' line-ups. That span is between single sites of a thin, relaxed slab, and isn't the mean's error. In 173 test designs the innermost atoms alone moved the mean by at most about 0.25 eV.", "bulk_HSE06_and_r2SCAN_edges_seconds_on_16_CPUs": 46, "crystals": ["YPO₄ is indexed in I41/amd, with a = 6.876 Å, c = 6.019 Å, as DFT relaxed it. It started from the Crystallography Open Database's entry 1530427, which PET-MAD relaxed first."], "structure_relaxed_by_PET_MAD": {"cell_angstrom": [[6.019, 0.0, 0.0], [0.0, 20.629, 0.0], [0.0, 0.0, 29.037]], "elements": ["O", "O", "O", "O", "O", "O", "P", "P", "P", "O", "O", "O", "O", "O", "O", "O", "O", "O", "Y", "Y", "Y", "Y", "Y", "Y", "P", "P", "P", "O", "O", "O", "O", "O", "O", "O", "O", "O", "O", "O", "O", "O", "O", "O", "P", "P", "P", "O", "O", "O", "O", "O", "O", "O", "O", "O", "Y", "Y", "Y", "Y", "Y", "Y", "P", "P", "P", "O", "O", "O", "O", "O", "O", "O", "O", "O", "O", "O", "O", "O", "O", "O", "P", "P", "P", "O", "O", "O", "O", "O", "O", "O", "O", "O", "Y", "Y", "Y", "Y", "Y", "Y", "P", "P", "P", "O", "O", "O", "O", "O", "O", "O", "O", "O", "Ti", "Ti", "Ti", "Ti", "Ti", "Ti", "Ti", "Ti", "Ti", "Ti", "Ti", "Ti", "Ti", "Ti", "Ti", "Ti", "Ti", "Ti", "Ti", "Ti", "Ti", "Ti", "Ti", "Ti", "Ti", "Ti", "Ti", "Ti", "Ti", "Ti", "Ti", "Ti", "Ti", "Ti", "Ti", "Ti", "Ti", "Ti", "Ti", "Ti", "Ti", "Ti", "Ti", "Ti", "Ti", "Ti", "Ti", "Ti", "Ti", "Ti", "Ti", "Ti", "Ti", "Ti", "Ti", "Ti", "Ti", "Ti", "Ti", "Ti", "Ti", "Ti", "Ti", "Ti"], "positions_angstrom": [[3.521, 3.437, 5.5], [3.521, 10.314, 5.5], [3.521, 17.19, 5.5], [4.0, -0.0, 5.5], [4.0, 6.876, 5.5], [4.0, 13.753, 5.5], [4.531, 3.439, 6.621], [4.531, 10.315, 6.621], [4.531, 17.191, 6.621], [1.987, 1.187, 6.608], [1.987, 8.064, 6.608], [1.987, 14.94, 6.608], [5.536, 2.251, 6.607], [5.536, 9.127, 6.607], [5.536, 16.003, 6.607], [5.535, 4.627, 6.606], [5.535, 11.503, 6.606], [5.535, 18.38, 6.606], [1.598, 3.438, 6.745], [1.598, 10.315, 6.745], [1.598, 17.191, 6.745], [5.924, 0.0, 6.743], [5.924, 6.877, 6.743], [5.924, 13.753, 6.743], [2.992, 20.629, 6.622], [2.992, 6.876, 6.622], [2.992, 13.752, 6.622], [1.987, 5.688, 6.609], [1.987, 12.565, 6.609], [1.987, 19.441, 6.609], [3.885, 0.0, 7.91], [3.885, 6.876, 7.91], [3.885, 13.753, 7.91], [3.639, 3.438, 7.911], [3.639, 10.314, 7.911], [3.639, 17.191, 7.911], [0.538, 20.629, 8.936], [0.538, 6.876, 8.936], [0.538, 13.752, 8.936], [0.966, 3.439, 8.935], [0.966, 10.316, 8.935], [0.966, 17.192, 8.935], [1.505, 0.0, 10.14], [1.505, 6.876, 10.14], [1.505, 13.753, 10.14], [5.06, 4.644, 10.14], [5.06, 11.52, 10.14], [5.06, 18.396, 10.14], [2.463, 5.671, 10.14], [2.463, 12.547, 10.14], [2.463, 19.424, 10.14], [2.463, 1.206, 10.14], [2.463, 8.082, 10.14], [2.463, 14.958, 10.14], [4.514, 0.0, 10.14], [4.514, 6.876, 10.14], [4.514, 13.753, 10.14], [3.009, 3.438, 10.14], [3.009, 10.315, 10.14], [3.009, 17.191, 10.14], [0.0, 3.438, 10.14], [0.0, 10.315, 10.14], [0.0, 17.191, 10.14], [5.06, 2.233, 10.14], [5.06, 9.109, 10.14], [5.06, 15.985, 10.14], [0.958, 3.435, 11.361], [0.936, 10.33, 11.378], [0.937, 17.18, 11.374], [0.569, 0.014, 11.378], [0.569, 6.865, 11.374], [0.547, 13.75, 11.361], [3.562, 3.438, 12.362], [3.562, 10.417, 12.502], [3.566, 17.105, 12.461], [3.96, 20.73, 12.504], [3.956, 6.793, 12.458], [3.958, 13.756, 12.361], [4.609, 3.464, 13.476], [4.526, 10.306, 13.666], [4.515, 17.244, 13.639], [2.056, 1.201, 13.882], [2.074, 8.13, 13.492], [1.978, 14.986, 13.453], [5.536, 2.247, 13.512], [5.469, 9.112, 13.533], [5.464, 16.048, 13.882], [5.546, 4.672, 13.445], [5.468, 11.512, 13.886], [5.45, 18.445, 13.49], [1.57, 3.469, 13.637], [1.499, 10.323, 13.624], [1.492, 17.222, 13.604], [6.023, 20.638, 13.625], [6.031, 6.906, 13.604], [5.951, 13.782, 13.636], [2.996, 20.622, 13.669], [3.008, 6.928, 13.637], [2.914, 13.778, 13.477], [2.06, 5.732, 13.876], [1.987, 12.56, 13.511], [2.054, 19.428, 13.537], [3.869, -0.074, 14.977], [3.937, 7.056, 14.887], [3.823, 13.811, 14.718], [3.706, 3.504, 14.72], [3.653, 10.236, 14.974], [3.589, 17.374, 14.89], [5.763, 16.223, 16.483], [2.504, 16.466, 16.645], [4.139, 13.828, 16.649], [5.506, 11.215, 16.387], [0.873, 13.694, 16.957], [2.304, 11.104, 16.718], [3.58, 8.603, 16.466], [5.017, 6.156, 16.641], [0.767, 8.55, 16.823], [1.754, 5.907, 16.489], [3.388, 3.52, 16.652], [5.226, 0.786, 16.718], [0.632, 3.381, 16.958], [2.028, 0.902, 16.393], [3.939, 18.916, 16.469], [0.739, 18.863, 16.818], [3.992, 17.2, 18.733], [0.895, 17.045, 18.911], [2.426, 14.564, 18.88], [3.82, 12.003, 18.782], [5.291, 14.638, 18.973], [0.71, 11.852, 18.899], [2.268, 9.412, 18.91], [3.536, 6.886, 18.727], [5.096, 9.396, 18.738], [0.616, 6.729, 18.91], [2.247, 4.323, 18.976], [3.716, 1.685, 18.777], [5.112, 4.25, 18.879], [0.807, 1.54, 18.9], [2.435, 19.711, 18.738], [5.268, 19.724, 18.909], [5.274, 16.294, 21.224], [2.265, 16.294, 21.224], [3.769, 13.716, 21.224], [5.274, 11.137, 21.224], [0.76, 13.716, 21.224], [2.265, 11.137, 21.224], [3.769, 8.558, 21.224], [5.274, 5.98, 21.224], [0.76, 8.558, 21.224], [2.265, 5.98, 21.224], [3.769, 3.401, 21.224], [5.274, 0.822, 21.224], [0.76, 3.401, 21.224], [2.265, 0.822, 21.224], [3.769, 18.873, 21.224], [0.76, 18.873, 21.224], [3.769, 17.154, 23.537], [0.76, 17.154, 23.537], [2.265, 14.575, 23.537], [3.769, 11.997, 23.537], [5.274, 14.575, 23.537], [0.76, 11.997, 23.537], [2.265, 9.418, 23.537], [3.769, 6.839, 23.537], [5.274, 9.418, 23.537], [0.76, 6.839, 23.537], [2.265, 4.261, 23.537], [3.769, 1.682, 23.537], [5.274, 4.261, 23.537], [0.76, 1.682, 23.537], [2.265, 19.732, 23.537], [5.274, 19.732, 23.537]]}, "structure_relaxed_by_DFT": {"cell_angstrom": [[6.019, 0.0, 0.0], [0.0, 20.629, 0.0], [0.0, 0.0, 29.037]], "elements": ["O", "O", "O", "O", "O", "O", "P", "P", "P", "O", "O", "O", "O", "O", "O", "O", "O", "O", "Y", "Y", "Y", "Y", "Y", "Y", "P", "P", "P", "O", "O", "O", "O", "O", "O", "O", "O", "O", "O", "O", "O", "O", "O", "O", "P", "P", "P", "O", "O", "O", "O", "O", "O", "O", "O", "O", "Y", "Y", "Y", "Y", "Y", "Y", "P", "P", "P", "O", "O", "O", "O", "O", "O", "O", "O", "O", "O", "O", "O", "O", "O", "O", "P", "P", "P", "O", "O", "O", "O", "O", "O", "O", "O", "O", "Y", "Y", "Y", "Y", "Y", "Y", "P", "P", "P", "O", "O", "O", "O", "O", "O", "O", "O", "O", "Ti", "Ti", "Ti", "Ti", "Ti", "Ti", "Ti", "Ti", "Ti", "Ti", "Ti", "Ti", "Ti", "Ti", "Ti", "Ti", "Ti", "Ti", "Ti", "Ti", "Ti", "Ti", "Ti", "Ti", "Ti", "Ti", "Ti", "Ti", "Ti", "Ti", "Ti", "Ti", "Ti", "Ti", "Ti", "Ti", "Ti", "Ti", "Ti", "Ti", "Ti", "Ti", "Ti", "Ti", "Ti", "Ti", "Ti", "Ti", "Ti", "Ti", "Ti", "Ti", "Ti", "Ti", "Ti", "Ti", "Ti", "Ti", "Ti", "Ti", "Ti", "Ti", "Ti", "Ti"], "positions_angstrom": [[3.521, 3.437, 5.5], [3.521, 10.314, 5.5], [3.521, 17.19, 5.5], [4.0, -0.0, 5.5], [4.0, 6.876, 5.5], [4.0, 13.753, 5.5], [4.531, 3.439, 6.621], [4.531, 10.315, 6.621], [4.531, 17.191, 6.621], [1.987, 1.187, 6.608], [1.987, 8.064, 6.608], [1.987, 14.94, 6.608], [5.536, 2.251, 6.607], [5.536, 9.127, 6.607], [5.536, 16.003, 6.607], [5.535, 4.627, 6.606], [5.535, 11.503, 6.606], [5.535, 18.38, 6.606], [1.598, 3.438, 6.745], [1.598, 10.315, 6.745], [1.598, 17.191, 6.745], [5.924, 0.0, 6.743], [5.924, 6.877, 6.743], [5.924, 13.753, 6.743], [2.992, 20.629, 6.622], [2.992, 6.876, 6.622], [2.992, 13.752, 6.622], [1.987, 5.688, 6.609], [1.987, 12.565, 6.609], [1.987, 19.441, 6.609], [3.885, 0.0, 7.91], [3.885, 6.876, 7.91], [3.885, 13.753, 7.91], [3.639, 3.438, 7.911], [3.639, 10.314, 7.911], [3.639, 17.191, 7.911], [0.538, 20.629, 8.936], [0.538, 6.876, 8.936], [0.538, 13.752, 8.936], [0.966, 3.439, 8.935], [0.966, 10.316, 8.935], [0.966, 17.192, 8.935], [1.505, 0.0, 10.14], [1.505, 6.876, 10.14], [1.505, 13.753, 10.14], [5.06, 4.644, 10.14], [5.06, 11.52, 10.14], [5.06, 18.396, 10.14], [2.463, 5.671, 10.14], [2.463, 12.547, 10.14], [2.463, 19.424, 10.14], [2.463, 1.206, 10.14], [2.463, 8.082, 10.14], [2.463, 14.958, 10.14], [4.514, 0.0, 10.14], [4.514, 6.876, 10.14], [4.514, 13.753, 10.14], [3.009, 3.438, 10.14], [3.009, 10.315, 10.14], [3.009, 17.191, 10.14], [0.0, 3.438, 10.14], [0.0, 10.315, 10.14], [0.0, 17.191, 10.14], [5.06, 2.233, 10.14], [5.06, 9.109, 10.14], [5.06, 15.985, 10.14], [0.968, 3.434, 11.34], [0.955, 10.318, 11.35], [0.948, 17.192, 11.351], [0.55, 0.004, 11.35], [0.556, 6.878, 11.351], [0.537, 13.748, 11.341], [3.558, 3.448, 12.326], [3.517, 10.328, 12.451], [3.499, 17.183, 12.409], [4.004, 20.642, 12.451], [4.023, 6.868, 12.41], [3.964, 13.763, 12.327], [4.609, 3.469, 13.437], [4.53, 10.293, 13.594], [4.485, 17.229, 13.573], [2.072, 1.206, 13.605], [2.093, 8.12, 13.511], [1.97, 14.984, 13.408], [5.524, 2.245, 13.46], [5.493, 9.103, 13.516], [5.422, 16.018, 13.627], [5.552, 4.669, 13.406], [5.448, 11.52, 13.609], [5.428, 18.435, 13.511], [1.578, 3.452, 13.655], [1.496, 10.336, 13.624], [1.458, 17.204, 13.616], [6.025, 20.651, 13.623], [6.063, 6.888, 13.616], [5.943, 13.768, 13.655], [2.99, 20.609, 13.592], [3.036, 6.914, 13.574], [2.913, 13.784, 13.438], [2.099, 5.704, 13.628], [1.998, 12.56, 13.462], [2.029, 19.418, 13.516], [3.827, -0.072, 14.924], [3.951, 6.968, 14.845], [3.81, 13.831, 14.691], [3.712, 3.516, 14.69], [3.692, 10.239, 14.924], [3.569, 17.284, 14.844], [5.678, 16.244, 16.701], [2.44, 16.477, 16.705], [4.095, 13.713, 16.623], [5.45, 11.154, 16.634], [0.824, 13.647, 16.936], [2.298, 11.126, 16.766], [3.57, 8.521, 16.447], [5.091, 6.16, 16.708], [0.798, 8.485, 16.896], [1.854, 5.931, 16.692], [3.438, 3.404, 16.623], [5.228, 0.814, 16.766], [0.689, 3.334, 16.939], [2.077, 0.837, 16.637], [3.953, 18.837, 16.446], [0.705, 18.8, 16.898], [4.002, 17.241, 18.771], [0.89, 17.032, 18.974], [2.443, 14.563, 18.844], [3.817, 12.038, 18.838], [5.28, 14.612, 18.971], [0.757, 11.853, 18.949], [2.302, 9.437, 18.922], [3.538, 6.926, 18.777], [5.086, 9.34, 18.779], [0.627, 6.718, 18.973], [2.254, 4.298, 18.972], [3.709, 1.726, 18.835], [5.09, 4.249, 18.846], [0.752, 1.538, 18.949], [2.442, 19.654, 18.78], [5.225, 19.753, 18.923], [5.27, 16.308, 21.235], [2.26, 16.308, 21.235], [3.765, 13.73, 21.235], [5.27, 11.151, 21.235], [0.756, 13.73, 21.235], [2.26, 11.151, 21.235], [3.765, 8.572, 21.235], [5.27, 5.994, 21.235], [0.756, 8.572, 21.235], [2.26, 5.994, 21.235], [3.765, 3.415, 21.235], [5.27, 0.836, 21.235], [0.756, 3.415, 21.235], [2.26, 0.836, 21.235], [3.765, 18.887, 21.235], [0.756, 18.887, 21.235], [3.765, 17.168, 23.548], [0.756, 17.168, 23.548], [2.26, 14.589, 23.548], [3.765, 12.011, 23.548], [5.27, 14.589, 23.548], [0.756, 12.011, 23.548], [2.26, 9.432, 23.548], [3.765, 6.853, 23.548], [5.27, 9.432, 23.548], [0.756, 6.853, 23.548], [2.26, 4.275, 23.548], [3.765, 1.696, 23.548], [5.27, 4.275, 23.548], [0.756, 1.696, 23.548], [2.26, 19.747, 23.548], [5.27, 19.747, 23.548]]}, "notes_on_the_results": {"warnings": ["By PET-MAD's energies of known phases, these two would react, by 0.71 eV an atom. This is their contact before any new phase has grown."]}, "run_times": ["search of a film's placings with PET-MAD (172 atoms): 117 s on 16 vCPUs (Intel Xeon).", "r²SCAN+rVV10 relaxation of a slab, 5 runs (64 to 172 atoms): 73 to 1,832 s each on 16 vCPUs (AMD EPYC, Intel Xeon).", "r²SCAN+rVV10 levels of a slab (172 atoms): 165 s on 16 vCPUs (AMD EPYC)."]}